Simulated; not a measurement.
{"formula": "Y7Au3", "space_group": "P6_3mc", "property": "orbital make-up of the electronic states", "method": {"name": "r²SCAN, with Löwdin's projections of the states", "program": "our DFT code", "known_error": "In our tests on 61 crystals, our DFT code and VASP agreed within 0.05 eV on a centre and 1 point on a share nine times in ten, but another choice of orbitals often changes a share by 10 to 60% of itself, and typically moves a centre by 0.1 eV, or by 0.3 for an early metal's d and 0.7 for a metal's p."}, "notes": ["Our DFT code projects the states on free atoms' orbitals, made orthogonal by Löwdin's method, and our own script averages over energy, so counts and shares are approximate.", "A shell's centre is the mean energy of the middle 80% of its filled states, over all its element's atoms, and its marks are the means around their 10% and 90% points. Its count includes its share of the bonds, so a formally empty shell has one too.", "Energies are from the Fermi level, and states are counted down to −12 eV, or −17 for Y 4d. A shell may have gaps between its marks, so its centre is a mean and needn't be a level. Weight in a distant band can pull a mark far out, and the centre too.", "Densities of states are of both spins, and are converged to about 5%, except beside narrow peaks and in dips. Those at the Fermi level are averaged over about 0.1 eV, so beside a steep edge they take in its tail.", "The rest of the states lies in shells that aren't named, such as most elements' outer s, or in no orbital, as between the atoms. Most metals' empty p shells aren't projected on, so their neighbours' counts and shares take in part of that weight.", "The d shell of Y is wide enough to take in part of the neighbours' states, so its weight in the filled states and at the Fermi level can be too high.", "These states are calculated without spin–orbit coupling, which would split Au 5d.", "The remaining notes are on the crystal's structure and ground state.", "r²SCAN can give a metal moments that are too large, or that the real one lacks, and can choose the wrong order."], "structure": {"cell": {"a": 10.074, "c": 6.424}, "sites": [["Y", "2b", "1/3", "2/3", 0], ["Y", "6c", 0.1283, 0.8717, 0.1779], ["Y", "6c", 0.4617, 0.5383, 0.4877], ["Au", "6c", 0.1904, 0.8096, 0.7526]], "relaxed_in": "r²SCAN", "starting_structure": "a calculated one from the Alexandria database"}, "values": {"filled_shells": {"Y 4d": {"electrons_per_atom": 2.1, "centre_eV": -1.48, "lower_mark_eV": -5.1, "upper_mark_eV": -0.2}, "Au 5d": {"electrons_per_atom": 9.5, "centre_eV": -5.27, "lower_mark_eV": -5.5, "upper_mark_eV": -5.0}}, "states_at_the_fermi_level_per_eV_per_atom": 0.88, "mean_states_per_eV_per_atom_in_ranges_from_the_fermi_level": {"−1.5 to 0 eV": 0.79, "−0.3 to 0 eV": 1.15, "0 to 0.3 eV": 0.99, "0 to 1.5 eV": 0.97}, "shares_at_the_fermi_level_percent": {"Y 4d": 77, "Au 5d": 2, "the rest": 21}, "states_at_the_fermi_level_per_eV_per_atom_of_its_element": {"Y 4d": 0.97, "Au 5d": 0.05}}, "ground_state": {"method": "r²SCAN", "program": "our DFT code", "energy_above_hull_meV_per_atom": 41, "magnetic_order": "ferromagnetic"}, "notes_on_the_results": {"notes": ["Within 1.5 eV of the Fermi level the density of states, per eV and atom and averaged over about 0.1 eV, is highest (1.30) at +0.55 eV. It stays above half of that from −0.83 to +1.18 eV. Within 1.5 eV of the Fermi level it is lowest (0.42) at −1.10 eV."]}, "run_times": {"this_property": ["Our DFT code, r²SCAN single point with density of states (20 atoms, 96 k-points, 640-point k-mesh for the density of states, spin-polarised): 3.8 min on 16 vCPUs (AMD EPYC)."]}}